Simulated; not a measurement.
{"formula": "KFe2PdI8", "space_group": "P-1", "property": "electric field gradients and quadrupole couplings", "method": {"name": "r²SCAN+U+rVV10 (U = 2.5 eV on Fe)", "program": "dft", "known_error": "In our tests on 74 crystals, none a known magnet or with a U, 83 quadrupole couplings lay typically 10% from the measured ones, but small ones can be far off, and in four salts with nearly degenerate d orbitals Fe's Mössbauer splittings were mostly 1.6 to 3 times too large."}, "notes": ["The gradients are for atoms at rest. Vzz is the tensor's principal value of largest size. A coupling is the size of eQVzz/h, for the isotope's tabulated quadrupole moment Q (Stone, IAEA, INDC(NDS)-0833, 2021). A site's number counts its element's sites in the structure's order.", "Spin–orbit coupling is left out, which can move the gradients at and beside I. In our tests it moved some heavy elements' by next to nothing, and Bi's in Bi₂Se₃ by over half.", "The gradients are those of the magnetic state, whose order, uneven filling of the orbitals or slight distortion can give a site a gradient or an asymmetry that the structure's symmetry forbids. Where it makes a site's atoms differ, the largest is given. An NQR line leaves out the hyperfine field of that order, which would split it.", "The remaining notes are on the crystal's structure and ground state.", "r²SCAN+U+rVV10 can choose the wrong magnetic order, or give one to a crystal that really has none.", "With a U, an order of the d orbitals can distort a crystal far more than it really does."], "caution": "The crystal's structure or ground state is in some doubt; see the notes after the results.", "structure": {"cell": {"a": 6.93, "b": 7.02, "c": 9.703, "alpha": 82.15, "beta": 86.26, "gamma": 70.82}, "sites": [["K", "1a", 0, 0, 0], ["Fe", "2i", 0.3806, 0.3712, 0.2847], ["Pd", "1b", 0, 0, 0.5], ["I", "2i", 0.2042, 0.7256, 0.7083], ["I", "2i", 0.2408, 0.2243, 0.5254], ["I", "2i", 0.2807, 0.7696, 0.2952], ["I", "2i", 0.3167, 0.2994, 0.0402]], "relaxed_in": "r²SCAN+U+rVV10 (U = 2.5 eV on Fe)", "starting_structure": "a calculated one from the Alexandria database"}, "values": {"sites": {"K": {"Vzz_1e21_V_per_m2": -1.33, "asymmetry": 0.29, "isotope": "39K", "quadrupole_coupling_size_MHz": 1.94, "highest_NQR_line_MHz": 0.984}, "Fe": {"Vzz_1e21_V_per_m2": 16.7, "asymmetry": 0.15}, "Pd": {"Vzz_1e21_V_per_m2": null}, "I1": {"Vzz_1e21_V_per_m2": 55.8, "asymmetry": 0.52, "Vzz_axis": "towards a neighbouring Pd", "isotope": "127I", "quadrupole_coupling_size_MHz": 928, "highest_NQR_line_MHz": 266}, "I2": {"Vzz_1e21_V_per_m2": 58.9, "asymmetry": 0.79, "Vzz_axis": "towards a neighbouring Pd", "isotope": "127I", "quadrupole_coupling_size_MHz": 979, "highest_NQR_line_MHz": 268}, "I3": {"Vzz_1e21_V_per_m2": 37.7, "asymmetry": 0.53, "Vzz_axis": "at 37° to its shortest bond (to Fe)", "isotope": "127I", "quadrupole_coupling_size_MHz": 628, "highest_NQR_line_MHz": 179}, "I4": {"Vzz_1e21_V_per_m2": 29.1, "asymmetry": 0.1, "Vzz_axis": "towards a neighbouring Fe", "isotope": "127I", "quadrupole_coupling_size_MHz": 484, "highest_NQR_line_MHz": 145}}}, "ground_state": {"method": "r²SCAN+U+rVV10", "program": "dft", "energy_above_hull_meV_per_atom": 85, "magnetic_order": "antiferromagnetic"}, "notes_on_the_results": {"notes": ["In 10²¹ V/m², Vzz comes out as −5.5 (asymmetry 0.22) at Pd. That isn't given as a value, since it's what is left of large parts that cancel, on which our codes have disagreed.", "By Löwdin's projections, I1's p orbital along the axis of Vzz holds 1.53 electrons, and the two across it 1.89 each on average; I2's p orbital along the axis of Vzz holds 1.52 electrons, and the two across it 1.88 each on average; I3's p orbital along the axis of Vzz holds 1.65 electrons, and the two across it 1.88 each on average. These counts move charge from anions to cations, so they compare only between sites with like neighbours, and to about 0.03 electron. In our tests such counts followed large changes of a gradient, but not always those of about 10%.", "The remaining notes are on the crystal's structure and ground state.", "The crystal's relaxation began in space group C2/m with 12 atoms in the primitive cell, and didn't keep that symmetry.", "The electrons with a U may settle in several states, and this is the lowest that a search found in this cell.", "The crystal has moments on Pd, which has no U, and in our tests on such compounds the gap in r²SCAN+U+rVV10 was typically a third of HSE06's."]}, "run_times": {"this_property": ["r²SCAN+U+rVV10 single point with electric field gradients (24 atoms, 48 k-points, spin-polarised): 6.7 min on 16 vCPUs (Intel Xeon).", "r²SCAN+U+rVV10 single point (24 atoms, 48 k-points, spin-polarised): 6.5 min on 16 vCPUs (Intel Xeon).", "Together these used 3.5 vCPU-hours."]}}